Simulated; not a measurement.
{"material": "amorphous AlTaO₄ on 4H-SiC", "family": "amorphous insulators on GaN and silicon carbide", "design": {"channel": "4H-SiC", "host": "Al", "guest": "Ta", "share": 0.5, "nitrogen": 0}, "what": "one periodic stack of amorphous AlTaO₄ and 4H-SiC(0001), with two interfaces", "formula": "Al17Ta17C120H24O80Si120", "method": "Quenched from the melt with the learned potential PET-MAD, and partly relaxed in r²SCAN with the channel's inner planes held. The barriers use this stack's line-up, HSE06 edges for the channel, and dielectric-dependent PBE0 edges for the vibrating glass. The channel is two mirrored halves, whose backs are capped with hydrogen and face each other across a gap.", "check_against_measurements": {"summary": "Barriers for holes were compared with 18 photoemission values from three groups, mostly of simple oxides on GaN. A change of insulator within one group's values was 0.63 eV off, against 1.03 eV for predicting no change, but among the metal oxides alone it was hardly better than predicting no change. Barriers for electrons failed the same check (1.6 eV off, no better than no change), and oxynitrides, the interface's own dipole and the other properties are unchecked.", "properties": {"barrier for holes": {"bar": "missed, with an error in a change of 0.63 eV, where 0.5 was allowed and predicting no change gives 1.03", "least_change_taken_as_resolved": "0.65 eV"}}, "failed": {"barrier for electrons": "an error in a change of 1.63 eV, against a bar of 0.50 and 1.60 for predicting no change"}}, "known_limit": "Against 12 measured cases on GaN and SiC, ten of this method's conduction edges were within about 0.8 eV, as often high as low. MgO's was about 3 eV too low, and that of an oxide of Al and Ti 1.5 eV too high. So a change in the barrier for electrons between insulators was no better than predicting none.", "caveats": ["By our own rule, a cell is partly crystallised if its cations' strongest Bragg peak is over half a perfect crystal's. Glassy ones have 0.15 to 0.4 of it, and some lie between.", "The hybrid's gaps of these glasses can miss those of real films by about 2 eV either way. Silica's is 9.9 eV against a measured 8.9 (Afanas'ev and Stesmans, 2000), and MgO's barriers on GaN are 2.3 eV for holes and 0.1 for electrons, against a measured 1.2 and 2.8 (Supardan and colleagues, 2019)."], "against_photoemission": "This very pair wasn't compared. In the check's Al₂O₃ on 4H-SiC, the insulator's conduction edge over the channel's valence edge is 0.82 eV below one group's measured value, and the barrier for holes is 0.71 eV above one group's measured value. In the check's Al₂Hf₂O₇ on 4H-SiC, the insulator's conduction edge over the channel's valence edge is 0.24 eV below one group's measured value, and the barrier for holes is 1.01 eV above one group's measured value. This design may miss by another amount.", "quench_ps": 14.1, "partly_crystallised": false, "strongest_bragg_peak_of_the_cations": 0.3, "barriers_ev": {"electrons": 0.582, "holes": 2.641}, "r2scan_gap_at_one_k_point_ev": 2.224, "largest_force_left_ev_angstrom": 0.083, "structure_from_learned_potential": {"lattice_angstrom": [[9.228, 5.328, 0.0], [-9.228, 5.328, 0.0], [0.0, 0.0, 45.768]], "sites_fractional": [["Si", 0.0014, 0.5064, 0.6012], ["Si", 0.1714, 0.8407, 0.5984], ["Si", 0.9999, 0.0045, 0.5979], ["Si", 0.1696, 0.3331, 0.5976], ["Si", 0.3354, 0.6647, 0.5993], ["Si", 0.3346, 0.1701, 0.5972], ["Si", 0.4982, 0.5, 0.5996], ["Si", 0.6734, 0.8426, 0.6016], ["Si", 0.5007, 0.0048, 0.5998], ["Si", 0.6642, 0.3366, 0.5982], ["Si", 0.836, 0.6729, 0.5996], ["Si", 0.8313, 0.1702, 0.5992], ["C", 0.1691, 0.6699, 0.5861], ["C", 0.3361, 0.0036, 0.5846], ["C", 0.1672, 0.1671, 0.5835], ["C", 0.3347, 0.5008, 0.5842], ["C", 0.5023, 0.8364, 0.5871], ["C", 0.5001, 0.3373, 0.5842], ["C", 0.6666, 0.6706, 0.5872], ["C", 0.834, 0.0049, 0.5848], ["C", 0.6663, 0.1698, 0.5848], ["C", 0.8344, 0.5035, 0.5858], ["C", 0.0023, 0.8377, 0.5847], ["C", 0.0012, 0.3381, 0.5868], ["Si", 0.1668, 0.6667, 0.5443], ["Si", 0.3338, 0.0004, 0.5436], ["Si", 0.1666, 0.1664, 0.5431], ["Si", 0.3338, 0.5001, 0.5436], ["Si", 0.5007, 0.8339, 0.5448], ["Si", 0.5, 0.3343, 0.5434], ["Si", 0.6665, 0.6676, 0.5448], ["Si", 0.833, 0.0006, 0.5439], ["Si", 0.6664, 0.1669, 0.5438], ["Si", 0.8338, 0.5006, 0.5443], ["Si", 0.0004, 0.834, 0.5438], ["Si", 0.9999, 0.3345, 0.5445], ["C", 0.1667, 0.5, 0.5301], ["C", 0.3333, 0.8333, 0.5301], ["C", 0.1667, 1.0, 0.5301], ["C", 0.3333, 0.3333, 0.5301], ["C", 0.5, 0.6667, 0.5301], ["C", 0.5, 0.1667, 0.5301], ["C", 0.6667, 0.5, 0.5301], ["C", 0.8333, 0.8333, 0.5301], ["C", 0.6667, 1.0, 0.5301], ["C", 0.8333, 0.3333, 0.5301], ["C", 0.0, 0.6667, 0.5301], ["C", 0.0, 0.1667, 0.5301], ["Si", 0.1667, 0.5, 0.4887], ["Si", 0.3333, 0.8333, 0.4887], ["Si", 0.1667, 1.0, 0.4887], ["Si", 0.3333, 0.3333, 0.4887], ["Si", 0.5, 0.6667, 0.4887], ["Si", 0.5, 0.1667, 0.4887], ["Si", 0.6667, 0.5, 0.4887], ["Si", 0.8333, 0.8333, 0.4887], ["Si", 0.6667, 1.0, 0.4887], ["Si", 0.8333, 0.3333, 0.4887], ["Si", 0.0, 0.6667, 0.4887], ["Si", 0.0, 0.1667, 0.4887], ["C", 0.1667, 0.6667, 0.475], ["C", 0.3333, 0.0, 0.475], ["C", 0.1667, 0.1667, 0.475], ["C", 0.3333, 0.5, 0.475], ["C", 0.5, 0.8333, 0.475], ["C", 0.5, 0.3333, 0.475], ["C", 0.6667, 0.6667, 0.475], ["C", 0.8333, 0.0, 0.475], ["C", 0.6667, 0.1667, 0.475], ["C", 0.8333, 0.5, 0.475], ["C", 0.0, 0.8333, 0.475], ["C", 0.0, 0.3333, 0.475], ["Si", 0.1667, 0.6667, 0.4337], ["Si", 0.3333, 0.0, 0.4337], ["Si", 0.1667, 0.1667, 0.4337], ["Si", 0.3333, 0.5, 0.4337], ["Si", 0.5, 0.8333, 0.4337], ["Si", 0.5, 0.3333, 0.4337], ["Si", 0.6667, 0.6667, 0.4337], ["Si", 0.8333, 0.0, 0.4337], ["Si", 0.6667, 0.1667, 0.4337], ["Si", 0.8333, 0.5, 0.4337], ["Si", 0.0, 0.8333, 0.4337], ["Si", 0.0, 0.3333, 0.4337], ["C", 1.0, 0.5, 0.4201], ["C", 0.1667, 0.8333, 0.4201], ["C", 0.0, 0.0, 0.4201], ["C", 0.1667, 0.3333, 0.4201], ["C", 0.3333, 0.6667, 0.4201], ["C", 0.3333, 0.1667, 0.4201], ["C", 0.5, 0.5, 0.4201], ["C", 0.6667, 0.8333, 0.4201], ["C", 0.5, 1.0, 0.4201], ["C", 0.6667, 0.3333, 0.4201], ["C", 0.8333, 0.6667, 0.4201], ["C", 0.8333, 0.1667, 0.4201], ["Si", 1.0, 0.5, 0.3787], ["Si", 0.1667, 0.8333, 0.3787], ["Si", 0.0, 0.0, 0.3787], ["Si", 0.1667, 0.3333, 0.3787], ["Si", 0.3333, 0.6667, 0.3787], ["Si", 0.3333, 0.1667, 0.3787], ["Si", 0.5, 0.5, 0.3787], ["Si", 0.6667, 0.8333, 0.3787], ["Si", 0.5, 1.0, 0.3787], ["Si", 0.6667, 0.3333, 0.3787], ["Si", 0.8333, 0.6667, 0.3787], ["Si", 0.8333, 0.1667, 0.3787], ["C", 0.1667, 0.6667, 0.3649], ["C", 0.3333, 0.0, 0.3649], ["C", 0.1667, 0.1667, 0.3649], ["C", 0.3333, 0.5, 0.3649], ["C", 0.5, 0.8333, 0.3649], ["C", 0.5, 0.3333, 0.3649], ["C", 0.6667, 0.6667, 0.3649], ["C", 0.8333, 0.0, 0.3649], ["C", 0.6667, 0.1667, 0.3649], ["C", 0.8333, 0.5, 0.3649], ["C", 0.0, 0.8333, 0.3649], ["C", 0.0, 0.3333, 0.3649], ["H", 0.1667, 0.6667, 0.3415], ["H", 0.3333, 0.0, 0.3415], ["H", 0.1667, 0.1667, 0.3415], ["H", 0.3333, 0.5, 0.3415], ["H", 0.5, 0.8333, 0.3415], ["H", 0.5, 0.3333, 0.3415], ["H", 0.6667, 0.6667, 0.3415], ["H", 0.8333, 0.0, 0.3415], ["H", 0.6667, 0.1667, 0.3415], ["H", 0.8333, 0.5, 0.3415], ["H", 0.0, 0.8333, 0.3415], ["H", 0.0, 0.3333, 0.3415], ["Si", 0.9972, 0.4995, 0.0002], ["Si", 0.1646, 0.8383, 0.0011], ["Si", 0.9958, 0.0018, 0.9984], ["Si", 0.1643, 0.3366, 0.9992], ["Si", 0.3322, 0.6699, 0.9997], ["Si", 0.3341, 0.1728, 0.0004], ["Si", 0.498, 0.5016, 0.0004], ["Si", 0.666, 0.832, 0.0021], ["Si", 0.5022, 0.0074, 0.9986], ["Si", 0.6653, 0.3353, 0.0], ["Si", 0.8319, 0.6673, 0.9999], ["Si", 0.83, 0.1665, 0.0001], ["C", 0.165, 0.6699, 0.0139], ["C", 0.3334, 0.0038, 0.0132], ["C", 0.1643, 0.1686, 0.0123], ["C", 0.3307, 0.5018, 0.0133], ["C", 0.4997, 0.8374, 0.0126], ["C", 0.4994, 0.3363, 0.0143], ["C", 0.6653, 0.6663, 0.0149], ["C", 0.8319, 0.0006, 0.0144], ["C", 0.6661, 0.1695, 0.014], ["C", 0.8323, 0.5012, 0.0135], ["C", 0.9981, 0.8367, 0.0132], ["C", 0.998, 0.3336, 0.0134], ["Si", 0.1663, 0.6671, 0.055], ["Si", 0.3337, 0.0007, 0.0548], ["Si", 0.166, 0.167, 0.0545], ["Si", 0.3326, 0.5002, 0.0547], ["Si", 0.4999, 0.8344, 0.0546], ["Si", 0.5001, 0.3339, 0.0551], ["Si", 0.6665, 0.6663, 0.0554], ["Si", 0.8334, 0.0001, 0.0552], ["Si", 0.6665, 0.167, 0.0549], ["Si", 0.833, 0.5001, 0.0548], ["Si", 0.9994, 0.834, 0.0548], ["Si", 0.9997, 0.3333, 0.0548], ["C", 0.1667, 0.5, 0.0686], ["C", 0.3333, 0.8333, 0.0686], ["C", 0.1667, 1.0, 0.0686], ["C", 0.3333, 0.3333, 0.0686], ["C", 0.5, 0.6667, 0.0686], ["C", 0.5, 0.1667, 0.0686], ["C", 0.6667, 0.5, 0.0686], ["C", 0.8333, 0.8333, 0.0686], ["C", 0.6667, 1.0, 0.0686], ["C", 0.8333, 0.3333, 0.0686], ["C", 0.0, 0.6667, 0.0686], ["C", 0.0, 0.1667, 0.0686], ["Si", 0.1667, 0.5, 0.11], ["Si", 0.3333, 0.8333, 0.11], ["Si", 0.1667, 1.0, 0.11], ["Si", 0.3333, 0.3333, 0.11], ["Si", 0.5, 0.6667, 0.11], ["Si", 0.5, 0.1667, 0.11], ["Si", 0.6667, 0.5, 0.11], ["Si", 0.8333, 0.8333, 0.11], ["Si", 0.6667, 1.0, 0.11], ["Si", 0.8333, 0.3333, 0.11], ["Si", 0.0, 0.6667, 0.11], ["Si", 0.0, 0.1667, 0.11], ["C", 0.1667, 0.6667, 0.1238], ["C", 0.3333, 0.0, 0.1238], ["C", 0.1667, 0.1667, 0.1238], ["C", 0.3333, 0.5, 0.1238], ["C", 0.5, 0.8333, 0.1238], ["C", 0.5, 0.3333, 0.1238], ["C", 0.6667, 0.6667, 0.1238], ["C", 0.8333, 0.0, 0.1238], ["C", 0.6667, 0.1667, 0.1238], ["C", 0.8333, 0.5, 0.1238], ["C", 0.0, 0.8333, 0.1238], ["C", 0.0, 0.3333, 0.1238], ["Si", 0.1667, 0.6667, 0.1651], ["Si", 0.3333, 0.0, 0.1651], ["Si", 0.1667, 0.1667, 0.1651], ["Si", 0.3333, 0.5, 0.1651], ["Si", 0.5, 0.8333, 0.1651], ["Si", 0.5, 0.3333, 0.1651], ["Si", 0.6667, 0.6667, 0.1651], ["Si", 0.8333, 0.0, 0.1651], ["Si", 0.6667, 0.1667, 0.1651], ["Si", 0.8333, 0.5, 0.1651], ["Si", 0.0, 0.8333, 0.1651], ["Si", 0.0, 0.3333, 0.1651], ["C", 1.0, 0.5, 0.1787], ["C", 0.1667, 0.8333, 0.1787], ["C", 0.0, 0.0, 0.1787], ["C", 0.1667, 0.3333, 0.1787], ["C", 0.3333, 0.6667, 0.1787], ["C", 0.3333, 0.1667, 0.1787], ["C", 0.5, 0.5, 0.1787], ["C", 0.6667, 0.8333, 0.1787], ["C", 0.5, 1.0, 0.1787], ["C", 0.6667, 0.3333, 0.1787], ["C", 0.8333, 0.6667, 0.1787], ["C", 0.8333, 0.1667, 0.1787], ["Si", 1.0, 0.5, 0.2201], ["Si", 0.1667, 0.8333, 0.2201], ["Si", 0.0, 0.0, 0.2201], ["Si", 0.1667, 0.3333, 0.2201], ["Si", 0.3333, 0.6667, 0.2201], ["Si", 0.3333, 0.1667, 0.2201], ["Si", 0.5, 0.5, 0.2201], ["Si", 0.6667, 0.8333, 0.2201], ["Si", 0.5, 1.0, 0.2201], ["Si", 0.6667, 0.3333, 0.2201], ["Si", 0.8333, 0.6667, 0.2201], ["Si", 0.8333, 0.1667, 0.2201], ["C", 0.1667, 0.6667, 0.2338], ["C", 0.3333, 0.0, 0.2338], ["C", 0.1667, 0.1667, 0.2338], ["C", 0.3333, 0.5, 0.2338], ["C", 0.5, 0.8333, 0.2338], ["C", 0.5, 0.3333, 0.2338], ["C", 0.6667, 0.6667, 0.2338], ["C", 0.8333, 0.0, 0.2338], ["C", 0.6667, 0.1667, 0.2338], ["C", 0.8333, 0.5, 0.2338], ["C", 0.0, 0.8333, 0.2338], ["C", 0.0, 0.3333, 0.2338], ["H", 0.1667, 0.6667, 0.2572], ["H", 0.3333, 0.0, 0.2572], ["H", 0.1667, 0.1667, 0.2572], ["H", 0.3333, 0.5, 0.2572], ["H", 0.5, 0.8333, 0.2572], ["H", 0.5, 0.3333, 0.2572], ["H", 0.6667, 0.6667, 0.2572], ["H", 0.8333, 0.0, 0.2572], ["H", 0.6667, 0.1667, 0.2572], ["H", 0.8333, 0.5, 0.2572], ["H", 0.0, 0.8333, 0.2572], ["H", 0.0, 0.3333, 0.2572], ["O", 0.3226, 0.3145, 0.6773], ["O", 0.6328, 0.4999, 0.799], ["O", 0.8114, 0.1681, 0.6349], ["O", 0.3937, 0.6247, 0.6947], ["O", 0.1874, 0.2835, 0.73], ["Al", 0.4978, 0.3305, 0.6597], ["O", 0.7327, 0.9488, 0.9155], ["O", 0.0274, 0.1323, 0.6815], ["O", 0.2312, 0.5236, 0.9024], ["O", 0.0985, 0.9426, 0.8406], ["O", 0.4996, 0.0216, 0.6355], ["O", 0.1852, 0.321, 0.6326], ["O", 0.0238, 0.9703, 0.7322], ["O", 0.5366, 0.2371, 0.7805], ["O", 0.3313, 0.1717, 0.6331], ["O", 0.0725, 0.1612, 0.8608], ["Ta", 0.2035, 0.1082, 0.8155], ["Ta", 0.9914, 0.4746, 0.6872], ["Ta", 0.1534, 0.345, 0.9217], ["O", 0.5033, 0.1762, 0.6765], ["O", 0.3181, 0.6734, 0.9642], ["O", 0.7614, 0.6963, 0.7387], ["O", 0.1579, 0.8291, 0.9643], ["Ta", 0.4615, 0.4846, 0.7854], ["O", 0.7349, 0.3943, 0.7322], ["Ta", 0.7076, 0.3599, 0.8054], ["O", 0.33, 0.1712, 0.8562], ["O", 0.6586, 0.8093, 0.8588], ["Al", 0.2375, 0.6821, 0.8885], ["O", 0.634, 0.2986, 0.842], ["Al", 0.5086, 0.2949, 0.8677], ["O", 0.7941, 0.3432, 0.6794], ["O", 0.7681, 0.2268, 0.7928], ["O", 0.7993, 0.9875, 0.7601], ["O", 0.3465, 0.1852, 0.9644], ["O", 0.8579, 0.6899, 0.6346], ["O", 0.0286, 0.3239, 0.7768], ["Al", 0.1685, 0.1613, 0.6533], ["O", 0.8226, 0.1477, 0.9649], ["O", 0.2092, 0.6546, 0.8058], ["O", 0.8196, 0.6673, 0.9645], ["O", 0.4193, 0.8222, 0.8857], ["O", 0.0032, 0.0247, 0.6335], ["Al", 0.8333, 0.8823, 0.7334], ["Ta", 0.1818, 0.1103, 0.7136], ["O", 0.1528, 0.7202, 0.917], ["O", 0.0175, 0.396, 0.8462], ["O", 0.5326, 0.4722, 0.8623], ["O", 0.5042, 0.6764, 0.7986], ["Ta", 0.6206, 0.9272, 0.8837], ["O", 0.0463, 0.1002, 0.7957], ["O", 0.5068, 0.5155, 0.965], ["Ta", 0.3289, 0.4981, 0.6632], ["Ta", 0.4897, 0.1817, 0.94], ["Ta", 0.4471, 0.0601, 0.7616], ["O", 0.0093, 0.5077, 0.9646], ["O", 0.6418, 0.3247, 0.6336], ["Ta", 0.9301, 0.2127, 0.8613], ["O", 0.996, 0.6519, 0.6863], ["O", 0.3263, 0.0961, 0.734], ["O", 0.1458, 0.577, 0.7206], ["Al", 0.8176, 0.9967, 0.9499], ["O", 0.1622, 0.3428, 0.9627], ["O", 0.1745, 0.8468, 0.6346], ["O", 0.8562, 0.6773, 0.8647], ["O", 0.5515, 0.2865, 0.9045], ["O", 0.4823, 0.4793, 0.6357], ["O", 0.3655, 0.8125, 0.7459], ["O", 0.3386, 0.6359, 0.6344], ["O", 0.6013, 0.1054, 0.7375], ["Al", 0.1737, 0.892, 0.9266], ["O", 0.2012, 0.032, 0.6775], ["Al", 0.0116, 0.7029, 0.65], ["O", 0.0043, 0.5343, 0.6372], ["O", 0.2717, 0.0297, 0.7903], ["Al", 0.1784, 0.1017, 0.8802], ["Al", 0.6601, 0.1843, 0.6561], ["O", 0.7177, 0.0919, 0.6848], ["Ta", 0.8814, 0.1308, 0.7886], ["O", 0.6599, 0.6579, 0.9124], ["Al", 0.0583, 0.5624, 0.8287], ["Ta", 0.376, 0.7402, 0.7838], ["Ta", 0.8293, 0.0152, 0.6667], ["Al", 0.1587, 0.6624, 0.9525], ["O", 0.6482, 0.3227, 0.9646], ["O", 0.9358, 0.3254, 0.7211], ["O", 0.1219, 0.6864, 0.8599], ["Ta", 0.1275, 0.4075, 0.7424], ["O", 0.3055, 0.5387, 0.7629], ["O", 0.6072, 0.4783, 0.6855], ["O", 0.3284, 0.8575, 0.6857], ["O", 0.0842, 0.9197, 0.8965], ["O", 0.3236, 0.3252, 0.8056], ["O", 0.2289, 0.2335, 0.9091], ["Al", 0.6635, 0.6568, 0.9505], ["Ta", 0.6766, 0.6502, 0.8731], ["O", 0.8969, 0.5174, 0.8115], ["O", 0.7161, 0.1191, 0.8731], ["Al", 0.351, 0.9992, 0.6643], ["O", 0.7018, 0.8727, 0.6369], ["O", 0.4835, 0.4386, 0.7465], ["Ta", 0.6555, 0.508, 0.724], ["O", 0.9703, 0.2485, 0.9049], ["O", 0.4684, 0.9383, 0.7932], ["O", 0.3444, 0.0246, 0.9181], ["O", 0.7829, 0.8878, 0.6971], ["O", 0.8399, 0.0847, 0.8289], ["Al", 0.3222, 0.7355, 0.7097], ["O", 0.9775, 0.0015, 0.9625], ["Al", 0.0421, 0.8007, 0.8648], ["O", 0.6786, 0.8252, 0.9655], ["O", 0.1335, 0.4364, 0.6735], ["O", 0.5057, 0.0311, 0.963], ["Al", 0.737, 0.2342, 0.7141]]}, "structure_after_r2scan": {"lattice_angstrom": [[9.228, 5.328, 0.0], [-9.228, 5.328, 0.0], [0.0, 0.0, 45.768]], "sites_fractional": [["Si", 0.002, 0.5021, 0.601], ["Si", 0.172, 0.8369, 0.5983], ["Si", 0.0007, 0.0015, 0.5975], ["Si", 0.1702, 0.33, 0.5975], ["Si", 0.3362, 0.6611, 0.5992], ["Si", 0.3351, 0.1671, 0.5967], ["Si", 0.5, 0.497, 0.5991], ["Si", 0.6741, 0.8384, 0.6009], ["Si", 0.5007, 1.0, 0.5992], ["Si", 0.6646, 0.3322, 0.5981], ["Si", 0.8373, 0.6694, 0.5997], ["Si", 0.8317, 0.1661, 0.5988], ["C", 0.1697, 0.6666, 0.5862], ["C", 0.3362, 0.0004, 0.5846], ["C", 0.1677, 0.1646, 0.5834], ["C", 0.3354, 0.4978, 0.5842], ["C", 0.5025, 0.8325, 0.5869], ["C", 0.5013, 0.3342, 0.5841], ["C", 0.6681, 0.6675, 0.587], ["C", 0.8347, 0.0018, 0.5846], ["C", 0.6666, 0.1663, 0.5847], ["C", 0.8347, 0.4999, 0.5861], ["C", 0.0032, 0.8349, 0.5849], ["C", 0.0018, 0.3347, 0.5869], ["Si", 0.167, 0.6662, 0.5443], ["Si", 0.3337, 0.9997, 0.5435], ["Si", 0.1667, 0.1661, 0.5431], ["Si", 0.3339, 0.4996, 0.5435], ["Si", 0.5007, 0.8331, 0.5446], ["Si", 0.5002, 0.3338, 0.5434], ["Si", 0.6668, 0.6669, 0.5447], ["Si", 0.8331, 0.0001, 0.5437], ["Si", 0.6664, 0.1663, 0.5438], ["Si", 0.8337, 0.4999, 0.5444], ["Si", 0.0006, 0.8336, 0.5438], ["Si", 0.0, 0.3339, 0.5445], ["C", 0.1667, 0.5, 0.5301], ["C", 0.3333, 0.8333, 0.5301], ["C", 0.1667, 1.0, 0.5301], ["C", 0.3333, 0.3333, 0.5301], ["C", 0.5, 0.6667, 0.5301], ["C", 0.5, 0.1667, 0.5301], ["C", 0.6667, 0.5, 0.5301], ["C", 0.8333, 0.8333, 0.5301], ["C", 0.6667, 1.0, 0.5301], ["C", 0.8333, 0.3333, 0.5301], ["C", 0.0, 0.6667, 0.5301], ["C", 0.0, 0.1667, 0.5301], ["Si", 0.1667, 0.5, 0.4887], ["Si", 0.3333, 0.8333, 0.4887], ["Si", 0.1667, 1.0, 0.4887], ["Si", 0.3333, 0.3333, 0.4887], ["Si", 0.5, 0.6667, 0.4887], ["Si", 0.5, 0.1667, 0.4887], ["Si", 0.6667, 0.5, 0.4887], ["Si", 0.8333, 0.8333, 0.4887], ["Si", 0.6667, 1.0, 0.4887], ["Si", 0.8333, 0.3333, 0.4887], ["Si", 0.0, 0.6667, 0.4887], ["Si", 0.0, 0.1667, 0.4887], ["C", 0.1667, 0.6667, 0.475], ["C", 0.3333, 0.0, 0.475], ["C", 0.1667, 0.1667, 0.475], ["C", 0.3333, 0.5, 0.475], ["C", 0.5, 0.8333, 0.475], ["C", 0.5, 0.3333, 0.475], ["C", 0.6667, 0.6667, 0.475], ["C", 0.8333, 0.0, 0.475], ["C", 0.6667, 0.1667, 0.475], ["C", 0.8333, 0.5, 0.475], ["C", 0.0, 0.8333, 0.475], ["C", 0.0, 0.3333, 0.475], ["Si", 0.1667, 0.6667, 0.4337], ["Si", 0.3333, 0.0, 0.4337], ["Si", 0.1667, 0.1667, 0.4337], ["Si", 0.3333, 0.5, 0.4337], ["Si", 0.5, 0.8333, 0.4337], ["Si", 0.5, 0.3333, 0.4337], ["Si", 0.6667, 0.6667, 0.4337], ["Si", 0.8333, 0.0, 0.4337], ["Si", 0.6667, 0.1667, 0.4337], ["Si", 0.8333, 0.5, 0.4337], ["Si", 0.0, 0.8333, 0.4337], ["Si", 0.0, 0.3333, 0.4337], ["C", 1.0, 0.5, 0.4201], ["C", 0.1667, 0.8333, 0.4201], ["C", 0.0, 0.0, 0.4201], ["C", 0.1667, 0.3333, 0.4201], ["C", 0.3333, 0.6667, 0.4201], ["C", 0.3333, 0.1667, 0.4201], ["C", 0.5, 0.5, 0.4201], ["C", 0.6667, 0.8333, 0.4201], ["C", 0.5, 1.0, 0.4201], ["C", 0.6667, 0.3333, 0.4201], ["C", 0.8333, 0.6667, 0.4201], ["C", 0.8333, 0.1667, 0.4201], ["Si", 1.0, 0.5, 0.3787], ["Si", 0.1667, 0.8333, 0.3787], ["Si", 0.0, 0.0, 0.3787], ["Si", 0.1667, 0.3333, 0.3787], ["Si", 0.3333, 0.6667, 0.3787], ["Si", 0.3333, 0.1667, 0.3787], ["Si", 0.5, 0.5, 0.3787], ["Si", 0.6667, 0.8333, 0.3787], ["Si", 0.5, 1.0, 0.3787], ["Si", 0.6667, 0.3333, 0.3787], ["Si", 0.8333, 0.6667, 0.3787], ["Si", 0.8333, 0.1667, 0.3787], ["C", 0.1667, 0.6667, 0.3649], ["C", 0.3333, 0.0, 0.3649], ["C", 0.1667, 0.1667, 0.3649], ["C", 0.3333, 0.5, 0.3649], ["C", 0.5, 0.8333, 0.3649], ["C", 0.5, 0.3333, 0.3649], ["C", 0.6667, 0.6667, 0.3649], ["C", 0.8333, 0.0, 0.3649], ["C", 0.6667, 0.1667, 0.3649], ["C", 0.8333, 0.5, 0.3649], ["C", 0.0, 0.8333, 0.3649], ["C", 0.0, 0.3333, 0.3649], ["H", 0.1667, 0.6667, 0.3415], ["H", 0.3333, 0.0, 0.3415], ["H", 0.1667, 0.1667, 0.3415], ["H", 0.3333, 0.5, 0.3415], ["H", 0.5, 0.8333, 0.3415], ["H", 0.5, 0.3333, 0.3415], ["H", 0.6667, 0.6667, 0.3415], ["H", 0.8333, 0.0, 0.3415], ["H", 0.6667, 0.1667, 0.3415], ["H", 0.8333, 0.5, 0.3415], ["H", 0.0, 0.8333, 0.3415], ["H", 0.0, 0.3333, 0.3415], ["Si", 0.9965, 0.4971, 0.9998], ["Si", 0.1631, 0.8349, 0.001], ["Si", 0.9965, 0.9995, 0.9986], ["Si", 0.1642, 0.3338, 0.9993], ["Si", 0.3323, 0.6668, 0.0], ["Si", 0.3336, 0.1706, 0.0007], ["Si", 0.4971, 0.4996, 0.0006], ["Si", 0.6658, 0.8298, 0.002], ["Si", 0.4992, 0.0026, 0.9989], ["Si", 0.663, 0.3331, 0.0001], ["Si", 0.8314, 0.6652, 0.9999], ["Si", 0.8288, 0.163, 0.9996], ["C", 0.1646, 0.6675, 0.0138], ["C", 0.332, 0.0007, 0.0131], ["C", 0.1641, 0.1665, 0.0125], ["C", 0.3302, 0.4994, 0.0135], ["C", 0.4995, 0.8351, 0.0126], ["C", 0.4987, 0.3346, 0.0144], ["C", 0.6649, 0.6646, 0.0149], ["C", 0.8316, 0.9986, 0.0142], ["C", 0.6646, 0.1667, 0.0133], ["C", 0.8313, 0.4985, 0.0132], ["C", 0.9977, 0.8343, 0.0132], ["C", 0.9968, 0.3308, 0.013], ["Si", 0.1661, 0.6666, 0.055], ["Si", 0.3334, 0.0001, 0.0549], ["Si", 0.1659, 0.1665, 0.0546], ["Si", 0.3325, 0.4996, 0.0549], ["Si", 0.4999, 0.834, 0.0547], ["Si", 0.5, 0.3338, 0.0552], ["Si", 0.6665, 0.6661, 0.0555], ["Si", 0.8334, 0.9998, 0.0551], ["Si", 0.6663, 0.1665, 0.0548], ["Si", 0.8328, 0.4995, 0.0548], ["Si", 0.9993, 0.8336, 0.0548], ["Si", 0.9993, 0.3327, 0.0546], ["C", 0.1667, 0.5, 0.0686], ["C", 0.3333, 0.8333, 0.0686], ["C", 0.1667, 1.0, 0.0686], ["C", 0.3333, 0.3333, 0.0686], ["C", 0.5, 0.6667, 0.0686], ["C", 0.5, 0.1667, 0.0686], ["C", 0.6667, 0.5, 0.0686], ["C", 0.8333, 0.8333, 0.0686], ["C", 0.6667, 1.0, 0.0686], ["C", 0.8333, 0.3333, 0.0686], ["C", 0.0, 0.6667, 0.0686], ["C", 0.0, 0.1667, 0.0686], ["Si", 0.1667, 0.5, 0.11], ["Si", 0.3333, 0.8333, 0.11], ["Si", 0.1667, 1.0, 0.11], ["Si", 0.3333, 0.3333, 0.11], ["Si", 0.5, 0.6667, 0.11], ["Si", 0.5, 0.1667, 0.11], ["Si", 0.6667, 0.5, 0.11], ["Si", 0.8333, 0.8333, 0.11], ["Si", 0.6667, 1.0, 0.11], ["Si", 0.8333, 0.3333, 0.11], ["Si", 0.0, 0.6667, 0.11], ["Si", 0.0, 0.1667, 0.11], ["C", 0.1667, 0.6667, 0.1238], ["C", 0.3333, 0.0, 0.1238], ["C", 0.1667, 0.1667, 0.1238], ["C", 0.3333, 0.5, 0.1238], ["C", 0.5, 0.8333, 0.1238], ["C", 0.5, 0.3333, 0.1238], ["C", 0.6667, 0.6667, 0.1238], ["C", 0.8333, 0.0, 0.1238], ["C", 0.6667, 0.1667, 0.1238], ["C", 0.8333, 0.5, 0.1238], ["C", 0.0, 0.8333, 0.1238], ["C", 0.0, 0.3333, 0.1238], ["Si", 0.1667, 0.6667, 0.1651], ["Si", 0.3333, 0.0, 0.1651], ["Si", 0.1667, 0.1667, 0.1651], ["Si", 0.3333, 0.5, 0.1651], ["Si", 0.5, 0.8333, 0.1651], ["Si", 0.5, 0.3333, 0.1651], ["Si", 0.6667, 0.6667, 0.1651], ["Si", 0.8333, 0.0, 0.1651], ["Si", 0.6667, 0.1667, 0.1651], ["Si", 0.8333, 0.5, 0.1651], ["Si", 0.0, 0.8333, 0.1651], ["Si", 0.0, 0.3333, 0.1651], ["C", 1.0, 0.5, 0.1787], ["C", 0.1667, 0.8333, 0.1787], ["C", 0.0, 0.0, 0.1787], ["C", 0.1667, 0.3333, 0.1787], ["C", 0.3333, 0.6667, 0.1787], ["C", 0.3333, 0.1667, 0.1787], ["C", 0.5, 0.5, 0.1787], ["C", 0.6667, 0.8333, 0.1787], ["C", 0.5, 1.0, 0.1787], ["C", 0.6667, 0.3333, 0.1787], ["C", 0.8333, 0.6667, 0.1787], ["C", 0.8333, 0.1667, 0.1787], ["Si", 1.0, 0.5, 0.2201], ["Si", 0.1667, 0.8333, 0.2201], ["Si", 0.0, 0.0, 0.2201], ["Si", 0.1667, 0.3333, 0.2201], ["Si", 0.3333, 0.6667, 0.2201], ["Si", 0.3333, 0.1667, 0.2201], ["Si", 0.5, 0.5, 0.2201], ["Si", 0.6667, 0.8333, 0.2201], ["Si", 0.5, 1.0, 0.2201], ["Si", 0.6667, 0.3333, 0.2201], ["Si", 0.8333, 0.6667, 0.2201], ["Si", 0.8333, 0.1667, 0.2201], ["C", 0.1667, 0.6667, 0.2338], ["C", 0.3333, 0.0, 0.2338], ["C", 0.1667, 0.1667, 0.2338], ["C", 0.3333, 0.5, 0.2338], ["C", 0.5, 0.8333, 0.2338], ["C", 0.5, 0.3333, 0.2338], ["C", 0.6667, 0.6667, 0.2338], ["C", 0.8333, 0.0, 0.2338], ["C", 0.6667, 0.1667, 0.2338], ["C", 0.8333, 0.5, 0.2338], ["C", 0.0, 0.8333, 0.2338], ["C", 0.0, 0.3333, 0.2338], ["H", 0.1667, 0.6667, 0.2572], ["H", 0.3333, 0.0, 0.2572], ["H", 0.1667, 0.1667, 0.2572], ["H", 0.3333, 0.5, 0.2572], ["H", 0.5, 0.8333, 0.2572], ["H", 0.5, 0.3333, 0.2572], ["H", 0.6667, 0.6667, 0.2572], ["H", 0.8333, 0.0, 0.2572], ["H", 0.6667, 0.1667, 0.2572], ["H", 0.8333, 0.5, 0.2572], ["H", 0.0, 0.8333, 0.2572], ["H", 0.0, 0.3333, 0.2572], ["O", 0.3248, 0.3051, 0.6766], ["O", 0.6477, 0.4725, 0.7983], ["O", 0.8108, 0.1591, 0.6346], ["O", 0.3984, 0.6134, 0.6946], ["O", 0.1946, 0.2603, 0.7297], ["Al", 0.495, 0.315, 0.6586], ["O", 0.7434, 0.932, 0.9148], ["O", 0.0284, 0.12, 0.6814], ["O", 0.2438, 0.5228, 0.903], ["O", 0.0954, 0.8957, 0.8352], ["O", 0.4989, 0.0108, 0.6351], ["O", 0.1875, 0.3167, 0.6326], ["O", 0.0329, 0.9443, 0.7302], ["O", 0.5531, 0.2092, 0.7798], ["O", 0.333, 0.1693, 0.6326], ["O", 0.0956, 0.1297, 0.8631], ["Ta", 0.2152, 0.075, 0.8167], ["Ta", 0.9947, 0.4646, 0.6866], ["Ta", 0.1706, 0.3444, 0.9219], ["O", 0.5021, 0.1611, 0.676], ["O", 0.3218, 0.6704, 0.9646], ["O", 0.7637, 0.675, 0.7373], ["O", 0.156, 0.8228, 0.9641], ["Ta", 0.4743, 0.455, 0.786], ["O", 0.7418, 0.3737, 0.7321], ["Ta", 0.7204, 0.3291, 0.8047], ["O", 0.3401, 0.1318, 0.8573], ["O", 0.656, 0.7763, 0.8592], ["Al", 0.2502, 0.6794, 0.8886], ["O", 0.6443, 0.2653, 0.8411], ["Al", 0.521, 0.2603, 0.8667], ["O", 0.7979, 0.3296, 0.6792], ["O", 0.7835, 0.1966, 0.7934], ["O", 0.8173, 0.9657, 0.7592], ["O", 0.3474, 0.1808, 0.9649], ["O", 0.861, 0.6839, 0.6347], ["O", 0.0416, 0.3036, 0.775], ["Al", 0.17, 0.156, 0.6534], ["O", 0.8172, 0.1387, 0.9643], ["O", 0.2245, 0.631, 0.8074], ["O", 0.8195, 0.6638, 0.9646], ["O", 0.4312, 0.8237, 0.8858], ["O", 0.005, 0.0204, 0.6332], ["Al", 0.8431, 0.8611, 0.7313], ["Ta", 0.1943, 0.0902, 0.7138], ["O", 0.1682, 0.7208, 0.9172], ["O", 0.0457, 0.3711, 0.8457], ["O", 0.5386, 0.4353, 0.8637], ["O", 0.5099, 0.6439, 0.7988], ["Ta", 0.6323, 0.9088, 0.8826], ["O", 0.0715, 0.0842, 0.7945], ["O", 0.5058, 0.5129, 0.9652], ["Ta", 0.3346, 0.4912, 0.6622], ["Ta", 0.4892, 0.1711, 0.9408], ["Ta", 0.4577, 0.0289, 0.7609], ["O", 0.01, 0.507, 0.9643], ["O", 0.6413, 0.3145, 0.6337], ["Ta", 0.9574, 0.1867, 0.8606], ["O", 0.9955, 0.6404, 0.6865], ["O", 0.3349, 0.0688, 0.7342], ["O", 0.1475, 0.5625, 0.7206], ["Al", 0.8207, 0.9914, 0.9495], ["O", 0.164, 0.3365, 0.963], ["O", 0.1771, 0.8395, 0.6349], ["O", 0.8559, 0.6468, 0.8657], ["O", 0.5642, 0.2431, 0.9034], ["O", 0.4859, 0.4745, 0.6354], ["O", 0.3709, 0.7942, 0.746], ["O", 0.3397, 0.6304, 0.6345], ["O", 0.6135, 0.0832, 0.7368], ["Al", 0.159, 0.8774, 0.9265], ["O", 0.2058, 0.021, 0.6765], ["Al", 0.013, 0.6943, 0.6502], ["O", 0.0071, 0.5272, 0.6374], ["O", 0.2932, 0.0078, 0.791], ["Al", 0.2142, 0.091, 0.8867], ["Al", 0.661, 0.1727, 0.6556], ["O", 0.7183, 0.0769, 0.6842], ["Ta", 0.9037, 0.1086, 0.7875], ["O", 0.6583, 0.6353, 0.9128], ["Al", 0.0717, 0.536, 0.8295], ["Ta", 0.3851, 0.7113, 0.7837], ["Ta", 0.8328, 0.0032, 0.666], ["Al", 0.1635, 0.6589, 0.9527], ["O", 0.6421, 0.3178, 0.9642], ["O", 0.944, 0.3089, 0.72], ["O", 0.1259, 0.6631, 0.8605], ["Ta", 0.1361, 0.3889, 0.7404], ["O", 0.3143, 0.5208, 0.7609], ["O", 0.6072, 0.4579, 0.6854], ["O", 0.3277, 0.842, 0.686], ["O", 0.075, 0.8944, 0.8943], ["O", 0.3421, 0.2982, 0.8073], ["O", 0.2644, 0.2537, 0.9083], ["Al", 0.6629, 0.6521, 0.9506], ["Ta", 0.6762, 0.6183, 0.8737], ["O", 0.9098, 0.4862, 0.8122], ["O", 0.7422, 0.0971, 0.8708], ["Al", 0.3523, 0.9818, 0.6635], ["O", 0.7031, 0.8639, 0.6363], ["O", 0.489, 0.41, 0.7466], ["Ta", 0.6601, 0.4855, 0.7234], ["O", 0.9913, 0.2324, 0.9047], ["O", 0.4853, 0.9109, 0.7925], ["O", 0.3098, 0.0396, 0.9173], ["O", 0.7878, 0.8726, 0.6959], ["O", 0.8698, 0.0615, 0.8282], ["Al", 0.323, 0.7194, 0.7097], ["O", 0.98, 0.9972, 0.9626], ["Al", 0.0403, 0.7751, 0.8634], ["O", 0.6789, 0.8214, 0.9654], ["O", 0.1387, 0.4282, 0.6738], ["O", 0.4962, 0.0194, 0.9621], ["Al", 0.746, 0.2167, 0.7135]]}, "definitions": "The barrier for holes is the channel's valence edge less the insulator's, and that for electrons is the insulator's conduction edge less the channel's. By our own rule, the glass's valence edge passes over one filled level for every 20 anions, which in oxides usually puts it 0.2 to 0.7 eV under the highest, and with nitrogen can put it further. Its conduction edge passes over up to as many empty levels that are spread over fewer than ten atoms.", "run_times": ["r²SCAN and HSE06 on the channel's crystal (8 atoms): 8 s on 16 vCPUs (Intel Xeon).", "melt, quench and vibrations of the glass with PET-MAD, 6 runs (108 atoms): 1,697 to 1,790 s each on 4 vCPUs (AMD EPYC).", "r²SCAN relaxation of the glass in the DFT code, 6 runs (108 atoms): 125 to 575 s each on 16 vCPUs (AMD EPYC).", "levels of the glass in the DFT code, once with HSE06 and twice with dielectric-dependent PBE0, 6 runs (108 atoms): 189 to 618 s each on 16 vCPUs (AMD EPYC, Intel Xeon).", "melt and quench of the insulator on the channel with PET-MAD, 10 runs (282 atoms): 605 to 2,704 s each on 16 vCPUs (AMD EPYC, Intel Xeon).", "r²SCAN relaxation of the stack in the DFT code, 10 runs (378 atoms): 206 to 705 s each on 16 vCPUs (AMD EPYC, Intel Xeon)."]}